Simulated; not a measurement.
{"formula": "SnGeS3", "space_group": "P2_1/c", "property": "point defect", "of": {"defect": "Fe on Ge's site"}, "method": {"name": "r²SCAN+rVV10 supercell at one k-point, searched from several starting structures in PBEsol, corrected for its size, and set against HSE06's band edges", "program": "VASP 6.6.1, with our DFT code for the band edges and the permittivity, and pydefect 0.10.1 for the correction", "known_error": "Twenty-nine levels of Ti to Cu, nearly all in tetrahedral semiconductors, were 0.2 eV from measured ones on average, but both in gaps of over 3.5 eV were 0.8 too high; formation energies were 0.5 eV off for Schottky and Frenkel pairs, nearly all in halides, and a like calculation of neutral oxygen vacancies was 0.8 eV off."}, "notes": ["Charges from +2 to −4 were calculated, in a supercell of 60 atoms whose images lie 10.1 Å apart. There, at one mean-value k-point, away from Γ, VASP relaxed 39 defect structures with PBEsol, and then, with r²SCAN+rVV10, the best at each charge that the defect held. A relaxation stops, often at its first step in the second functional, once it is predicted to gain under 4 meV more in the first or 8 meV in the second, and that gain is counted. One that runs out of steps may have up to 50 meV left. The size correction (after Kumagai and Oba) uses a static permittivity of 9 to 57 by axis.", "Where Fe has a partly filled d or f shell, its levels are less sure, since r²SCAN misplaces such a shell.", "Only the nearest neighbours are listed, so longer bonds may be left out.", "The remaining notes are on the crystal's structure and ground state.", "The gap in r²SCAN+rVV10 is typically 20 to 30% too narrow, by our tests."], "caution": "Some of these results are doubtful; see the notes after them.", "values": {"host_band_gap_eV": 2.17, "stable_charges": [0, -1, -2], "further_charges_may_be_stable": true, "transition_levels": [{"charges": "0/-1", "above_valence_band_eV": null, "below_conduction_band_eV": null}, {"charges": "-1/-2", "above_valence_band_eV": 1.13, "below_conduction_band_eV": 1.03}], "formation_energy_with_fermi_level_at_valence_band_top_eV": {"0": null, "-1": 1.36, "-2": 2.49}, "formation_energy_with_fermi_level_in_mid_gap_eV": 0.28, "growth_for_these_energies": {"favours_the_defect": "most", "chemical_potentials_from_elements_at_0_K_eV": {"Fe": -0.52, "Ge": -0.03}, "in_equilibrium_with": ["solid SnS from the Materials Project", "solid FeS₂ from the Materials Project"]}, "unpaired_electrons": {"-1": 5, "-2": 4}, "capture_of_a_carrier": {"charge_before": -2, "captures": "hole", "zero_phonon_line_eV": 1.13, "relaxation_energy_eV": 0.3, "mean_phonon_energy_meV": 28, "huang_rhys_factor": null, "classical_barrier_to_nonradiative_capture_eV": null, "emission_peak_if_radiative_eV": 0.83, "emission_width_at_300_K_eV": 0.31}}, "structure": {"cell": {"a": 7.312, "b": 10.14, "c": 6.849, "beta": 105.2}, "sites": [["Sn", "4e", 0.1234, 0.0802, 0.2743], ["Ge", "4e", 0.3177, 0.7093, 0.4966], ["S", "4e", 0.0529, 0.6769, 0.9196], ["S", "4e", 0.2225, 0.5054, 0.415], ["S", "4e", 0.4907, 0.2159, 0.6873]], "relaxed_in": "r²SCAN+rVV10", "starting_structure": "a measured one from the Crystallography Open Database"}, "ground_state": {"method": "r²SCAN+rVV10", "program": "our DFT code", "energy_above_hull_meV_per_atom": 0, "magnetic_order": "none"}, "notes_on_the_results": {"notes": ["Aligned by the mean electrostatic potential, HSE06's valence-band top lies 0.22 eV below r²SCAN+rVV10's, and its conduction-band bottom 0.28 eV above r²SCAN+rVV10's, whose gap is 1.67 eV with the supercell's settings. These values leave out spin–orbit coupling, which hardly changes the ground state's gap. Unless it is said below, a deep level stays put while those edges move, so its depth changes by that edge's shift.", "The level (0/−1) isn't given: a further hole may well be held like the one before it, but this method can't show how deeply. It isn't known whether the defect can turn positive.", "At a charge of −2, with four unpaired electrons and 91% of the atoms' spin on one Fe, it has 4 S at 2.26 to 2.28 Å, where Ge had 4 S at 2.20 to 2.25 Å. At a charge of −1, with five unpaired electrons and 83% of the atoms' spin on one Fe, it has 4 S at 2.23 to 2.28 Å, where Ge had 4 S at 2.20 to 2.25 Å. At a charge of −4, with four unpaired electrons and 91% of the atoms' spin on one Fe, it has 4 S at 2.29 Å, where Ge had 4 S at 2.20 to 2.25 Å, and one S atom has moved 0.7 Å off its site.", "At a charge of −2 the defect can capture a hole from the valence-band top, which frees 1.13 eV. The atoms then move, by 2.5 amu^½ Å in mass-weighted distance, and give 0.30 eV to phonons, so the emission peaks at 0.83 eV. Of that relaxation, 0.17 eV is the correction for the cell's size, mostly for the ions' polarisation beyond it. The motion and its forces are only those within the cell. By the forces that set off that motion, the phonons' mean energy is 28 meV. That makes the band 0.22 eV wide at half its height in the cold, and 0.31 eV at 300 K. The classical barrier to capture and the Huang–Rhys factor are too sensitive to the small forces that were left on the initial structure to be given. Any error in HSE06's gap passes into these energies. Stiff modes rule the phonons' mean energy, so a Huang–Rhys factor made from it would be a lower bound. This isn't the light of a transition within Fe's own d or f shells, which wasn't calculated. In our tests in GaN, this method's emission peaks were 0.15 to 0.9 eV too low.", "The last two electrons at a charge of −4 were also put into the perfect crystal, with their distortion, and relaxed as the defect was. Their level there is 1.57 eV above the valence-band top. The defect's own level can't be set directly against that, since its size correction puts the whole charge at the guest. With the guest and the pair corrected as two point charges instead, the defect binds each electron 0.16 eV less deeply than the perfect crystal does. The crystal may also hold a deeper pair of another kind, which wasn't sought.", "These further numbers aren't settled. By r²SCAN+rVV10's own states, at +2, +1, 0, −1, −2, −3 and −4, (0/−1) lies 0.08 eV inside the valence band. A carrier in a wide orbital is counted from its band edge there, and moves with it from r²SCAN to HSE06. The energy of so spread a hole depends on the cell. At its one k-point, the perfect crystal's highest filled level lies 0.27 eV below the valence-band top.", "At a charge of −4 the last two electrons are bound hardly more deeply, if at all, than a pair that the perfect crystal holds by itself. So they may well be the host's, and that charge isn't counted. Whether a charge more negative than −2 is stable isn't known, since that turns on an energy that this method can't give.", "With the Fermi level at the valence-band top, the formation energy is 1.80 eV at a charge of +1. By these runs that charge is never stable, and in a larger cell the defect may not keep it.", "With the Fermi level near enough to the conduction-band bottom its energy may be below zero, and if so it would form until it had pushed the Fermi level back.", "At one or more charges, the potentials at the distant atoms, on which the correction for the supercell's size is aligned, disagree among themselves. So that correction is unusually uncertain there, and the values that it's likeliest to spoil aren't given.", "The remaining notes are on the crystal's structure and ground state.", "Learned potentials relaxed some other structures of this formula and put them higher, and DFT didn't calculate them, so one may still be lower."]}, "run_times": {"this_property": ["Our DFT code, r²SCAN single point (20 atoms, 20 k-points): 8 s on 4 vCPUs (AMD EPYC).", "Our DFT code, r²SCAN single point (20 atoms, 90 k-points): 15 s on 16 vCPUs (AMD EPYC).", "Our DFT code, r²SCAN single point with band energies, 2 runs (20 atoms, 20 k-points): 9 s (bands at 30 k-points) and 16 s (bands at 78 k-points) on 16 vCPUs (AMD EPYC).", "Our DFT code, r²SCAN single point with band energies (20 atoms, 20 k-points, bands at 10 k-points): 10 s on 4 vCPUs (AMD EPYC).", "Our DFT code, HSE06 single point with band energies (20 atoms, 24 k-points, bands at 2 k-points): 2.1 min on 32 vCPUs (AMD EPYC).", "Our DFT code, r²SCAN single point with band energies (20 atoms, 40 k-points, bands at 4 k-points): 20 s on 4 vCPUs (AMD EPYC).", "Our DFT code, r²SCAN DFPT Γ-point phonons, permittivity and Born charges with their ground state (20 atoms, 32 k-points, further k-points of its own for the field's response): 88 s on 16 vCPUs (AMD EPYC).", "Our DFT code, r²SCAN DFPT Γ-point phonons with their ground state (20 atoms, 120 k-points): 2.5 min on 16 vCPUs (AMD EPYC).", "pydefect, finite-size charge corrections, 47 runs: 2 to 5 s each on 4 vCPUs (AMD EPYC), summing to 2.6 min.", "Its runs, timed or not, include those on the perfect crystal, and any on an element, but not those behind its hull of competing phases."]}}